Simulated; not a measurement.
{"film": "amorphous In–Ga–Zn oxide (In:Ga:Zn = 2:2:1)", "defect": "one added H", "method": "Plane-wave PAW DFT in VASP 6.6.1, with the potentials In_d, Ga_d_GW, Zn, O and H, at 450 eV, in a periodic amorphous cell of about 72 metal atoms, made self-consistent at the one k-point (¼, ¼, ¼). Each run begins with a rough one in PBEsol, which in a charged cell gives a BRMIX warning, as it starts from neutral atoms. Every run is a single point at a structure that r²SCAN relaxed in our DFT code, in a cell that a learned potential had quenched. A defect's structure is a minimum from a search about one site. It needn't be the lowest there, nor its charge the stable one. The cell has one defect for about 100 O, and a uniform background cancels any charge. Its O are matched to the perfect film's by the least movement, which also names any vacant site, and a distance from the defect is from the nearest of that site and its H. r²SCAN and LAK are meta-GGAs, and HSE06 is a screened hybrid. A shift is a core electron's binding energy, as XPS sees it, less its element's mean in the perfect cell. An initial-state shift has no hole, and is that of the depth of r²SCAN's 1s level, for the metals too. A shift with the hole comes from the cost in total energy of taking an electron from one atom's O 1s, In 3d, Ga 2p or Zn 2p shell and out of the cell, while the valence electrons relax, without spin, and the atoms and the other core electrons are held. That cost less the 1s level's depth is set against its mean over eight O, or two atoms of that metal, drawn at random from the perfect cell, and the difference is added to the initial-state shift. A defect's cell is aligned with the perfect one on the levels of the half of the atoms that lie furthest from the defect. The atoms described are any hydroxyl's O, the nearest metal to any H on metal and, where electrons are trapped, the nearby metal or pair of metals whose spheres gain most s electrons in r²SCAN. Beside an H, those must also match the metals that hold the electrons in our DFT code. If that leaves no O or no metal, the most changed one is added, which is that within 4 Å whose 1s level the defect moves most, up or down. In, Ga and Zn count as bonded to O within 2.65, 2.35 and 2.5 Å, and to H within 2.45, 2.2 and 2.25, and H to O within 1.3.", "film's_making": "The film is modelled by 8 cubic, periodic and stoichiometric cells of 168 atoms, with no surface and no hydrogen of their own. A learned potential cooled each from a melt, at 10 K/ps from 1,900 to 700 K, at no pressure. r²SCAN relaxed the cells to zero pressure, though a cube keeps a shear stress of about 1 GPa, and aged them: it put a vacancy (neutral, and +2) or a proton at each O, or a hydride beside each metal atom, relaxed, undid that and relaxed again, and kept any form that was over 0.04 eV lower with no O–O or metal–metal bond. A wider search can still find lower ones. A sputtered or ALD film isn't made so, and its structure may differ.", "known_errors": "An initial-state shift can have the wrong sign beside a defect: in our first 450 or so defects, r²SCAN's hole added 0.4 to 1.0 eV at a hydroxyl, and took 0.3 to 1.0 eV from a metal with trapped electrons, 0.2 ± 0.1 from a hydride's metal and 0.1 ± 0.2 from an O beside a vacancy. Beside a charged defect that was alone, with no free carriers, the shifts would be roughly 0.2 eV higher for each positive charge and lower for each negative one, which can be 100% of them, and that isn't added. The few drawn atoms leave the zero of the shifts with a hole unsure by about 0.04 eV, or 8% of a shift of 0.5 eV. In five defects' cells, a cutoff of 600 eV or four k-points moved r²SCAN's shifts by at most 0.01 eV, or 2% of their mean size. Between gases, such shifts were within about 5% of those of PySCF with all electrons, though each metal had only two or three gases. No larger cell was tried, and no second code has repeated a film.", "lab_check": "Against hydroxyls' measured O 1s shifts in eight crystalline hydroxides and oxyhydroxides, r²SCAN's were 14% (0.16 eV) off on average, mostly too small, which passes our bar of 25%. LAK's and HSE06's were 12% off. In amorphous InGaZnO₄, ZnGa₂O₄ and ZnAl₂O₄, seven separations of O 1s from a metal's line, less the same in that metal's own oxide, were 92% (0.23 eV) off in r²SCAN, which misses that bar, though the sources themselves scatter by 0.1 to 0.3 eV. The shifts of metal–metal bonds in GaSe and InSe had the right sign and were 33% too small, but are too few for a test. No shift at a vacancy or a hydride was checked.", "series": "XPS shifts: added H atoms in amorphous In–Ga–Zn oxide (In:Ga:Zn = 2:2:1)", "cell": {"name": "cell 5, site 70", "atoms_with_no_defect": "In28 Ga28 Zn14 O98", "side_Å": 12.82, "film's_density_g/cm³": 5.88}, "charge": "+1", "hydrogen_is": "a hydroxyl", "atoms_within_4_Å_of_the_defect_or_described_below,_by_their_numbers_in_this_cell,_xyz_in_Å": "H 168: 0.00 0.00 0.00; O 70: -0.53 -0.78 0.29; O 74: 0.99 1.15 -0.97; Zn 63: -0.76 -1.80 -1.51; Zn 57: 0.62 -2.24 1.23; Ga 33: 0.02 2.66 -0.53; In 16: -1.69 -0.46 2.10; O 140: 2.24 -1.76 -0.16; In 14: 2.83 0.25 -0.34; O 88: -1.81 2.10 -0.79; O 135: -0.64 -0.40 -2.85; O 112: 0.03 -1.29 2.95; O 83: -1.66 1.61 2.32; O 119: 2.70 0.82 1.66; In 8: 1.16 0.70 -3.06; Zn 64: -2.12 0.84 -2.45; O 86: 0.82 3.24 0.97; O 161: -2.53 -2.27 -1.02; O 150: 0.64 -2.91 -2.22; O 103: -3.55 0.16 1.15; O 113: 2.84 -0.59 -2.41; O 132: -0.13 -3.83 0.30; In 3: 2.12 -0.40 3.31; Ga 44: 2.44 -2.48 -1.94", "about_this_form": ["The perfect film here is a lower form of the cell, to which the search for this defect led, though the drawn atoms are the first form's."], "atoms": [{"line": "O 1s of atom 70", "is": "a hydroxyl's O", "neighbours_(and_how_many_O_each_metal_has)": "Zn at 2.08 Å (4 O), Zn at 2.08 Å (5 O), In at 2.18 Å (5 O); H at 0.988 Å", "from_the_defect_Å": 0.99, "in_the_perfect_film": "Zn at 1.91 Å (4 O), Zn at 1.95 Å (5 O), In at 2.05 Å (5 O)", "moved_from_there_Å": 0.38, "initial-state_shift_in_r²SCAN_eV": 0.77, "of_which_the_change_from_the_perfect_film_eV": 1.59, "shift_with_the_hole_eV": {"r²SCAN": 1.38, "LAK": 1.5, "HSE06": 1.38}}, {"line": "Zn 2p of atom 63", "is": "the most changed metal within 4 Å", "neighbours": "O at 1.89, 1.93, 1.95 and 2.08 Å; nearest metal Zn at 3.10 Å", "from_the_defect_Å": 2.47, "in_the_perfect_film": "O at 1.91, 1.96, 1.97 and 1.98 Å; nearest metal Zn at 3.10 Å", "moved_from_there_Å": 0.36, "initial-state_shift_in_r²SCAN_eV": -0.21, "of_which_the_change_from_the_perfect_film_eV": 0.52, "shift_with_the_hole_eV": {"r²SCAN": -0.27, "LAK": -0.33, "HSE06": -0.29}}], "other_atoms_within_4_Å": {"columns": "the atom (and its neighbours), its distance from the defect in Å, its initial-state shift in r²SCAN, and the change in that from the perfect film, in eV", "rows": ["O 74 (In2Ga) 1.80 0.07 0.36", "Zn 57 (5 O) 2.63 0.30 0.31", "Ga 33 (4 O) 2.72 0.02 0.13", "In 16 (5 O) 2.73 0.24 0.33", "O 140 (InGa2Zn, was InGa3) 2.85 0.00 -0.30", "In 14 (5 O) 2.87 0.36 0.09", "O 88 (In2GaZn) 2.89 0.56 0.01", "O 135 (In2Zn2) 2.95 0.20 0.08", "O 112 (In3Zn) 3.22 0.34 0.39", "O 83 (In2Ga) 3.27 0.00 0.04", "O 119 (In3) 3.28 -0.11 0.04", "In 8 (6 O) 3.34 -0.32 0.24", "Zn 64 (4 O) 3.35 0.16 0.03", "O 86 (InGaZn) 3.48 -0.62 0.09", "O 161 (In2Zn) 3.55 -0.41 0.24", "O 150 (Ga2Zn) 3.72 -0.21 0.23", "O 103 (In4) 3.74 0.83 0.18", "O 113 (In3Ga) 3.77 0.27 0.28", "O 132 (InGa2Zn) 3.85 0.34 0.11", "In 3 (6 O) 3.95 0.19 0.01", "Ga 44 (5 O) 3.98 -0.14 0.17"]}, "initial-state_shifts_in_r²SCAN_of_the_cell's_97_O_other_than_a_hydroxyl's": {"mean_change_from_the_perfect_film_of_the_13_within_4_Å_eV": 0.13, "greatest_eV": {"here": 0.86, "at_the_same_sites_in_the_perfect_film": 0.9}, "number_over_+0.8_eV": {"here": 4, "at_the_same_sites_in_the_perfect_film": 3}}, "rough_addition_to_the_shifts_beside_the_defect_if_it_were_alone,_with_no_background_or_free_carriers,_as_a_point_charge_in_the_film's_calculated_static_permittivity_eV": 0.21, "mean_seconds_for_one_hole_on_16_vCPUs,_with_the_last_two_starting_from_r²SCAN's_orbitals": {"the start in PBEsol": 246, "r²SCAN": 479, "LAK": 515, "HSE06": 2965}, "run_times": ["r²SCAN ground state, with core levels and field gradients, in VASP, 2 runs (168 to 169 atoms): 749 to 911 s each on 16 vCPUs (AMD EPYC, Intel Xeon).", "single points with a core hole in r²SCAN, then LAK, then HSE06, in VASP, 2 runs (169 atoms): 3,417 to 4,997 s each on 16 vCPUs (AMD EPYC, Intel Xeon).", "LAK ground state, with core levels and field gradients, in VASP (169 atoms): 1,067 s on 16 vCPUs (AMD EPYC).", "HSE06 ground state, with core levels and field gradients, in VASP (169 atoms): 2,593 s on 16 vCPUs (AMD EPYC)."]}